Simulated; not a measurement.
{"formula": "Sr8PtSi2O14", "space_group": "C2", "property": "Seebeck coefficient against doping and temperature", "of": {"carriers": "electrons"}, "method": {"name": "Boltzmann equation at a constant relaxation time, on HSE06's bands with spin–orbit coupling, as our own script fitted them to its levels and r²SCAN's", "program": "The DFT code and BoltzTraP2 26.3.1", "known_error": "In our only tests with gaps over 1 eV in r²SCAN, on three oxides and TiCoSb, whose gaps reach 2.2 eV, it fell short of all 14 measured coefficients, typically by a third. Our checks add no k-points between the lines that a note describes, so a value can occasionally be off by several times what they show, above all where many bands cross near an edge, as in a supercell."}, "notes": ["Each mass is that of one parabolic band with as many electrons and the same conductivity or Seebeck coefficient.", "While one sign of carrier conducts, the coefficient depends on how the relaxation time changes with energy, and not on its length. The second set of values has scattering in proportion to the density of states, which in doped crystals missed measurements by more, nearly always falling short, and sometimes had the wrong sign.", "The highest power factor is sought among the dopings of 10¹⁷ to 10²¹ per cm³ that give the coefficient the carriers' own sign, and leave the Fermi level within 0.5 eV of the gap.", "Doping only moves the Fermi level in the static crystal's bands, which is crude at 10²¹ per cm³. Phonon drag and polarons are left out, and whether the crystal can be so doped or so heated isn't calculated.", "The remaining notes are on the crystal's structure and ground state.", "In our tests on compounds of Rh, Ir, Pd, Pt or Au with oxygen or a halogen, the gap in r²SCAN was typically 30 to 50% narrower than HSE06's, which may itself be too wide."], "caution": "Some of these results are doubtful; see the notes after them.", "values": {"net_doping_per_cm3": [1e+18, 1e+19, 1e+20, 1e+21], "seebeck_coefficient_microvolt_per_K": {"300 K": [-686, -487, -289, -92], "600 K": [-724, -526, -326, -118], "900 K": [-735, -536, -337, -126]}, "seebeck_coefficient_with_scattering_by_density_of_states_microvolt_per_K": {"300 K": [-683, -484, -289, -110], "600 K": [-733, -535, -336, -128], "900 K": [-742, -544, -344, -132]}, "seebeck_coefficient_by_axis_microvolt_per_K": {"best conducting": {"300 K": [-690, -491, -293, -94], "600 K": [-726, -527, -328, -118], "900 K": [-735, -537, -337, -125]}, "second": {"300 K": [-625, -427, -227, -31], "600 K": [-685, -486, -288, -102], "900 K": [-723, -524, -326, -135]}, "third": {"300 K": [null, null, null, null], "600 K": [null, null, null, null], "900 K": [null, null, null, null]}}, "conductivity_over_relaxation_time_1e18_per_ohm_m_s": {"300 K": [0.0092, 0.092, 0.91, 8.2], "600 K": [0.0078, 0.078, 0.77, 6.9], "900 K": [0.0066, 0.066, 0.65, 5.7]}, "conductivity_over_relaxation_time_by_axis_1e18_per_ohm_m_s": {"best conducting": {"300 K": [0.026, 0.26, 2.6, 24], "600 K": [0.022, 0.22, 2.2, 20], "900 K": [0.019, 0.19, 1.9, 16]}, "second": {"300 K": [0.0017, 0.017, 0.16, 0.75], "600 K": [0.00094, 0.0094, 0.09, 0.62], "900 K": [0.0007, 0.007, 0.068, 0.55]}, "third": {"300 K": [null, null, null, null], "600 K": [null, null, null, null], "900 K": [null, null, null, null]}}, "fermi_level_above_the_conduction_band_bottom_eV": {"300 K": [-0.15, -0.09, -0.03, 0.06], "600 K": [-0.35, -0.23, -0.1, 0.04], "900 K": [-0.55, -0.37, -0.19, 0.02]}, "conductivity_mass_in_electron_masses": {"300 K": [3.1, 3.1, 3.1, 3.4], "600 K": [3.6, 3.6, 3.6, 4.1], "900 K": [4.3, 4.3, 4.3, 4.9]}, "seebeck_mass_in_electron_masses": {"300 K": [4.4, 4.4, 4.3, 3.3], "600 K": [3.0, 3.0, 2.9, 2.2], "900 K": [2.2, 2.2, 2.1, 1.6]}, "highest_power_factor_over_relaxation_time_1e10_W_per_m_K2_s": {"300 K": 10, "600 K": 12, "900 K": 11}, "doping_at_that_power_factor_per_cm3": {"300 K": 4e+20, "600 K": 4e+20, "900 K": 5e+20}, "seebeck_coefficient_at_that_power_factor_microvolt_per_K": {"300 K": -178, "600 K": -194, "900 K": -196}, "gap_of_these_bands_eV": 3.95}, "structure": {"cell": {"a": 18.93, "b": 5.729, "c": 7.183, "beta": 110.54}, "sites": [["Sr", "4c", 0.0225, 0, 0.8007], ["Sr", "4c", 0.0924, 0.4808, 0.4596], ["Sr", "4c", 0.167, 0.5014, 0.9956], ["Sr", "4c", 0.1852, 0.9958, 0.292], ["Pt", "2a", 0, 0.5003, 0], ["Si", "4c", 0.1712, 0.9787, 0.7063], ["O", "4c", 0.0383, 0.5033, 0.7598], ["O", "4c", 0.0802, 0.261, 0.1414], ["O", "4c", 0.0799, 0.7381, 0.1406], ["O", "4c", 0.0874, 0.0205, 0.541], ["O", "4c", 0.1737, 0.0283, 0.9315], ["O", "4c", 0.1974, 0.7086, 0.6965], ["O", "4c", 0.2302, 0.1551, 0.6565]], "relaxed_in": "r²SCAN", "starting_structure": "a calculated one from the Materials Project"}, "ground_state": {"method": "r²SCAN", "program": "dft", "energy_above_hull_meV_per_atom": 3, "magnetic_order": "none"}, "notes_on_the_results": {"notes": ["The bands are r²SCAN's, corrected by a fit to HSE06's own levels at 34 k-points. Near the edges the fit misses a point that is left out of it by about 1 meV, on average.", "The bands have a gap of 3.95 eV, against a gap of 2.62 eV in r²SCAN with spin–orbit coupling.", "Within 0.3 eV of their bottom, the conduction bands have minima at Γ (one valley).", "The sums count the calculated bands' states within 1.2 eV of the band edges, with BoltzTraP2's limit on the Fermi function's argument (fd._FD_XMAX) set to 60. For the second set, our script finds the mean squared velocity at each energy in bins of 0.005 meV, on up to eight randomly shifted k-meshes.", "BoltzTraP2 interpolated the bands from 489 k-points that symmetry leaves distinct, and misses further points near the edges by about 1 meV. The crystal's lattice planes lie up to 8.9 Å apart, so each k-point near a band edge was put on a line of 16 across the zone, at right angles to those planes. As a check, the sums were repeated with lines of half as many, and with a Fourier series that is smoother from one line to the next, each time with other random shifts. That changes the given tables of Seebeck coefficients and conductivities by 1% or less, with a coefficient's size taken as at least 86 μV/K and at most 500. The values along an axis are null wherever it conducts under 2% as well as the best, since the fit's errors of a few meV can exceed the bands' own dispersion along it.", "The values without an axis are for grains of all orientations side by side. In so low a symmetry the axes are the conductivity's principal ones, which are found anew at each doping and temperature. It can conduct under 5% as well along the second and along the third as it does at best, so the coefficient there is of little use."]}, "run_times": {"this_property": ["r²SCAN+SOC single point with band energies, 4 runs (25 atoms, 24 k-points): from 23 s (bands at 4 k-points) to 90 s (bands at 50 k-points) on 16 vCPUs (AMD EPYC), summing to 4.4 min.", "Gaussian-process model of a hybrid's correction to the bands, 3 runs: 1 to 2 s each on 4 vCPUs, summing to 5 s.", "HSE06+SOC single point with band energies, 3 runs (25 atoms, 9 k-points, light settings): from 1.9 min to 2.1 min (both of those: bands at 9 k-points) on 32 vCPUs (AMD EPYC), summing to 6.0 min.", "r²SCAN+SOC single point with band energies, 5 runs (25 atoms, 24 k-points): from 4.1 min to 7.6 min (both of those: bands at 79 k-points) on 16 vCPUs (Intel Xeon), summing to 27 min.", "BoltzTraP2, band interpolation and Boltzmann transport, 3 runs (25 atoms, 16 bands): from 17 s (253 irreducible k-points) to 20 s (489 irreducible k-points) on 4 vCPUs (AMD EPYC), summing to 55 s.", "BoltzTraP2, band interpolation and search for valleys (25 atoms, 16 bands, 99 irreducible k-points): 2 s on 4 vCPUs (AMD EPYC).", "Together these used 12 vCPU-hours."]}}